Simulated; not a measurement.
{"formula": "CsSr2Cr2F11", "space_group": "I4/mmm", "property": "Bader charges", "method": {"name": "r²SCAN+U (U = 1 eV on Cr), with Bader's analysis of the density", "program": "our DFT code", "known_error": "In our tests on over 100 crystals, our DFT code's and VASP's mean charges of an element differed by 0.01 e in the median, and by about 0.3 e at most, in perchlorates, where our DFT code's match a calculation with all the electrons."}, "notes": ["A Bader charge is not an oxidation state: in a salt it's usually smaller, and in an alloy it also counts how the atoms share the space.", "Our own script averages the atoms' charges, and gives any maximum of the density on a bond between two like atoms of a non-metal or metalloid to those atoms.", "The remaining notes are on the crystal's structure and ground state.", "In our tests on five chlorides and bromides, the gap in r²SCAN with a U was up to 1.5 eV too narrow. We have tested no fluoride, whose gap may be several eV too narrow.", "r²SCAN+U can choose the wrong magnetic order, or give one to a crystal that really has none."], "values": {"mean_charges_e": {"Cs": 0.95, "Sr": 1.75, "Cr": 2.03, "F": -0.77}, "mean_basin_volumes_Å3": {"Cs": 35.4, "Sr": 16.5, "Cr": 7.5, "F": 14.4}}, "structure": {"cell": {"a": 5.815, "c": 14.97}, "sites": [["Cs", "2a", 0, 0, 0], ["Sr", "4d", 0, 0.5, 0.25], ["Cr", "4e", 0, 0, 0.3706], ["F", "2b", 0, 0, 0.5], ["F", "4e", 0, 0, 0.2452], ["F", "16m", 0.2306, 0.2306, 0.3596]], "relaxed_in": "r²SCAN+U (U = 1 eV on Cr)", "starting_structure": "a calculated one, made by putting other elements into a structure from the Materials Project or the Crystallography Open Database and relaxing it with the learned potential PET-OMat"}, "ground_state": {"method": "r²SCAN+U", "program": "our DFT code", "energy_above_hull_meV_per_atom": 2, "magnetic_order": "antiferromagnetic"}, "notes_on_the_results": {"notes": ["The basins leave out 5% of the cell, where the density is under 0.001 electrons per bohr³."]}, "run_times": {"this_property": ["Our DFT code, r²SCAN+U single point with Bader charges (16 atoms, 147 k-points, spin-polarised): 95 s on 4 vCPUs (Intel Xeon)."]}}